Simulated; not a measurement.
{"formula": "C5H9N2O8Yb", "space_group": "C222_1", "property": "band gap", "method": {"name": "HSE06, without phonons or spin–orbit coupling", "program": "dft", "known_error": "We have no test on such magnets, and in our tests on 44 magnetic insulators of 3d metals HSE06 missed the measured gap by 0.7 eV on average."}, "notes": ["Spin–orbit coupling, which is left out, splits a partly filled f shell, and may change this gap markedly.", "Coordinates of k are in the reciprocal axes of the conventional cell.", "The remaining notes are on the crystal's structure and ground state.", "r²SCAN binds trivalent Yb too weakly, by about 0.6 eV for each Yb atom beyond its usual error, and divalent YbCl₂ by 0.4, in our tests against measurement. It also puts Yb's filled 4f levels too high, which narrows the gap of a compound of divalent Yb or closes it.", "r²SCAN+rVV10 can choose the wrong magnetic order, or give one to a crystal that really has none."], "caution": "The crystal's structure or ground state is in some doubt; see the notes after the results.", "structure": {"cell": {"a": 6.578, "b": 18.173, "c": 8.327}, "sites": [["N", "8c", 0.1419, 0.0594, 0.1671], ["H", "4a", 0.7468, 0, 0], ["H", "4b", 0, 0.1526, 0.25], ["H", "4b", 0, 0.8092, 0.25], ["H", "8c", 0.1609, 0.0037, 0.1729], ["H", "8c", 0.215, 0.2105, 0.4419], ["H", "8c", 0.2396, 0.0908, 0.101], ["Yb", "4b", 0, 0.3565, 0.25], ["C", "4a", 0.579, 0, 0], ["C", "4b", 0, 0.0927, 0.25], ["C", "4b", 0, 0.8698, 0.25], ["C", "8c", 0.2372, 0.2569, 0.5259], ["O", "8c", 0.0126, 0.4502, 0.4256], ["O", "8c", 0.1658, 0.0979, 0.7251], ["O", "8c", 0.1729, 0.3189, 0.4838], ["O", "8c", 0.1741, 0.2554, 0.1567]], "relaxed_in": "r²SCAN+rVV10", "starting_structure": "a measured one from the Crystallography Open Database"}, "values": {"band_gap_eV": 4.82, "gap_type": "direct", "valence_top_at": "Γ", "conduction_bottom_at": "Γ", "least_direct_gap_eV": 4.82, "band_gap_with_spin_orbit_eV": null}, "ground_state": {"method": "r²SCAN+rVV10", "program": "dft", "energy_above_hull_meV_per_atom": 122, "band_gap_eV": 1.06, "band_gap_with_spin_orbit_eV": 0.8, "magnetic_order": "ferromagnetic", "kind_of_order_is_decided_in_this_method": false}, "notes_on_the_results": {"notes": ["Both edges belong to the minority spin.", "The conduction bands are as low at a point near k = (0.27, 1, 0), to within 0.01 eV.", "HSE06 with spin–orbit coupling isn't set up here for magnets. The change that the coupling makes in r²SCAN+rVV10 would leave a gap of 4.56 eV, but what it does to this partly filled shell there needn't hold in HSE06.", "The remaining notes are on the crystal's structure and ground state.", "The magnetic order is undecided, since the lowest states are too close to rank with confidence."]}, "run_times": {"this_property": ["HSE06 single point with band energies (50 atoms, 36 k-points, bands at 6 k-points, spin-polarised): 17 min on 32 vCPUs (AMD EPYC)."]}}